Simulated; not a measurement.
{"formula": "InCrWO6", "space_group": "P-31c", "property": "altermagnetism and spin splitting", "method": {"name": "r²SCAN+U (U = 1 eV on Cr and 3 eV on W)", "program": "dft", "known_error": "Its classing of a given order agreed with a second analysis for all 137 antiferromagnets in our tests, so it is as sure as the calculated order and structure."}, "notes": ["The values leave out spin–orbit coupling.", "The remaining notes are on the crystal's structure and ground state.", "In our tests on oxides, the gap in r²SCAN with a U missed measured ones by 0.5 eV on average, and was about as often too wide as too narrow.", "r²SCAN+U can choose the wrong magnetic order, or give one to a crystal that really has none."], "values": {"is_altermagnet": false, "largest_spin_moment_within_a_sphere_μB": 2.41}, "structure": {"cell": {"a": 5.061, "c": 9.218}, "sites": [["In", "2b", 0, 0, 0], ["Cr", "2c", "1/3", "2/3", 0.25], ["W", "2d", "2/3", "1/3", 0.25], ["O", "12i", 0.0097, 0.358, 0.6356]], "relaxed_in": "r²SCAN+U (U = 1 eV on Cr and 3 eV on W)", "starting_structure": "a calculated one from the Alexandria database"}, "ground_state": {"method": "r²SCAN+U", "program": "dft", "energy_above_hull_meV_per_atom": 10, "magnetic_order": "antiferromagnetic"}, "notes_on_the_results": {"notes": ["In the calculated order, spins are parallel out to 5.06 Å, and opposed in all of the Cr–Cr pairs at 5.46 Å and in all at 7.44 Å. The real crystal's pattern can be another.", "It isn't an altermagnet, since an inversion takes one spin's atoms to the other's, which makes the two spins' bands the same at every k-point. None of the orders that were searched is one."]}}